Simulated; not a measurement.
{"formula": "CeAm2O4", "space_group": "Pbam", "property": "electric field gradients and quadrupole couplings", "method": {"name": "r²SCAN+U (U = 1 eV on Ce)", "program": "dft", "known_error": "In our tests on 74 crystals, none a known magnet or with a U, 83 quadrupole couplings lay typically 10% from the measured ones, but small ones can be far off, and in four salts with nearly degenerate d orbitals Fe's Mössbauer splittings were mostly 1.6 to 3 times too large."}, "notes": ["The gradients are for atoms at rest. Vzz is the tensor's principal value of largest size. A coupling is the size of eQVzz/h, for the isotope's tabulated quadrupole moment Q (Stone, IAEA, INDC(NDS)-0833, 2021). A site's number counts its element's sites in the structure's order.", "Spin–orbit coupling is left out, which can move the gradients at and beside Ce and Am. In our tests it moved some heavy elements' by next to nothing, and Bi's in Bi₂Se₃ by over half.", "The gradients are those of the magnetic state, whose order, uneven filling of the orbitals or slight distortion can give a site a gradient or an asymmetry that the structure's symmetry forbids. Where it makes a site's atoms differ, the largest is given. An NQR line leaves out the hyperfine field of that order, which would split it.", "The remaining notes are on the crystal's structure and ground state.", "Nearly all the compounds of Am from which the hull is built are copies of like elements' compounds, so a missing competing phase is likelier than usual.", "A partly filled 5f shell has several states in r²SCAN, and a calculation can end in one that is up to 0.1 eV per atom above the lowest, with another gap and another ranking of the magnetic orders. In our tests against measurement, r²SCAN bound trivalent americium too weakly, by about 0.8 eV for each Am atom, and tetravalent by 0.4. So it can make americium divalent where it really isn't.", "The ground state's moments on americium are the spins alone, without the orbital moments that spin–orbit coupling brings. In trivalent americium, the usual kind, the orbital moment cancels the spin, so americium may really have no moment.", "r²SCAN+U can choose the wrong magnetic order, or give one to a crystal that really has none."], "caution": "The crystal's structure or ground state is in some doubt; see the notes after the results.", "values": {"sites": {"Ce": {"Vzz_1e21_V_per_m2": null}, "Am": {"Vzz_1e21_V_per_m2": null}, "O1": {"Vzz_1e21_V_per_m2": -1.83, "asymmetry": 0.19, "Vzz_axis": "towards a neighbouring Ce", "isotope": "17O", "quadrupole_coupling_size_MHz": 1.13, "highest_NQR_line_MHz": 0.338}, "O2": {"Vzz_1e21_V_per_m2": 1.77, "asymmetry": 0.42, "Vzz_axis": "towards a neighbouring Am", "isotope": "17O", "quadrupole_coupling_size_MHz": 1.1, "highest_NQR_line_MHz": 0.319}}}, "structure": {"cell": {"a": 5.98, "b": 10.328, "c": 3.64}, "sites": [["Ce", "2a", 0, 0, 0], ["Am", "4h", 0.0505, 0.325, 0.5], ["O", "4g", 0.1647, 0.7875, 0], ["O", "4h", 0.2523, 0.0308, 0.5]], "relaxed_in": "r²SCAN+U (U = 1 eV on Ce)", "starting_structure": "a guess, made by putting other elements into another crystal's structure, with its cell estimated from like compounds, by learned potentials and a fit to DFT's volumes"}, "ground_state": {"method": "r²SCAN+U", "program": "dft", "energy_above_hull_meV_per_atom": 2, "magnetic_order": "ferromagnetic", "kind_of_order_is_decided_in_this_method": false}, "notes_on_the_results": {"notes": ["In 10²¹ V/m², Vzz comes out as +16.2 (asymmetry 0.05) at Ce and −18.9 (asymmetry 0.56) at Am. That isn't given as a value, since the f shell may be partly filled, and this calculation can't be relied on for which of its orbitals are filled.", "By Löwdin's projections, O1's p orbital along the axis of Vzz holds 1.65 electrons, and the two across it 1.62 each on average; O2's p orbital along the axis of Vzz holds 1.61 electrons, and the two across it 1.63 each on average. These counts move charge from anions to cations, so they compare only between sites with like neighbours, and to about 0.03 electron. In our tests an imbalance of under 0.2 electron followed the gradient poorly.", "The remaining notes are on the crystal's structure and ground state.", "Two compounds that might be among its lowest competing phases, Ce₁₅AmO₂₄ (structure by analogy, space group C2, with 40 atoms in its primitive cell) and Ce₅Am₁₁O₂₄ (structure by analogy, space group P1, with 40 atoms in its primitive cell), went uncalculated, so the energy above the hull may be too low.", "The magnetic order is undecided, since the lowest states are too close to rank with confidence.", "The electrons with a U may settle in several states, and this is the lowest that a search found in this cell.", "r²SCAN puts the filled 5f levels of americium too high and the empty ones too low, which can close a gap, and then makes its magnetic order unreliable. Such salts are usually insulators, so the real crystal may well have a gap."]}, "run_times": {"this_property": ["r²SCAN+U single point with electric field gradients, 2 runs (14 atoms, spin-polarised): 97 s (392 k-points) and 3.6 min (840 k-points) on 16 vCPUs (Intel Xeon).", "r²SCAN+U single point (14 atoms, 392 k-points, spin-polarised): 57 s on 16 vCPUs (AMD EPYC).", "Together these used 99 vCPU-minutes."]}}